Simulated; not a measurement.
{"material": "amorphous Ge₄₉Se₅₁", "family": "selector and phase-change alloys", "design": {"base": "Ge", "second": "Se", "second_percent": 51, "third": null, "third_percent": 0, "fourth": null, "fourth_percent": 0}, "nominal_atomic_percent": {"Ge": 49.0, "Se": 51.0}, "method": "One cell of this glass, which learned potentials quenched from the melt and DFT then relaxed. One cell's values scatter about the glass's. The melts were cooled under a load, which was chosen to bring six trial glasses near their measured densities. So fast a quench leaves more disorder than a real glass has, and the composition may really crystallise or unmix. VASP then calculated the cells in r²SCAN+rVV10 at one k-point, without spin. A cell counts as relaxed if no force is over 0.15 eV/Å. A learned potential proposes how the ions follow a strain or a field, and directions in which it slides are pinned. That can leave one cell's modulus a fifth too high. The moduli are Voigt's averages, an upper bound. Neighbours are counted within 0.4 Å of the sum of their covalent radii but not across four-membered rings, and their means are over the atoms. The mean bond length averages each kind of bond's median. The formation energy is from the elements' crystals and molecules, whose runs had their own cutoff and k-meshes, with no correction. The electrons' responses are plain r²SCAN's. The spectrum is of independent electrons on a finer mesh, with the empty bands raised by HSE06's shift. Tauc's line is fitted where α is 100,000 to 400,000 per cm. The index is at 1550 nm, from that spectrum alone. The index leaves out the defects' absorption, below the Tauc gap or under 0.25 eV in r²SCAN. A nearly gapless cell's index can be a fifth from the others'.", "check_against_measurements": {"summary": "Against measurements on chalcogenide films and glasses, this method's mean error, and its root-mean-square error in a change, were: density 3% low and 4% (32 cases, and 1 with no value); Young's modulus 14% low and 20% (32 cases); index 7% high and 11% (18 cases); dielectric constant κ 4% high and 24% (8 cases, and 2 with no value); Tauc gap 22% low and 29% (27 cases). Over amorphous materials of all sorts, they were 1% high and 2% for 50 bond lengths, and 1% high and 13% for 53 coordination numbers. Between like materials the Tauc gap did no better than predicting no change. There were too few cases to judge dielectric constant κ. No formation energy or thermal conductivity was compared.", "properties": {"density": {"bar": "met", "least_change_taken_as_resolved": "10%"}, "Young's modulus": {"bar": "missed, with an error in a change of 20%, against a bar of 13% and 44% for predicting no change", "least_change_taken_as_resolved": "22%"}, "refractive index": {"bar": "missed, with an error in a change of 11%, against a bar of 3.5% and 22% for predicting no change", "least_change_taken_as_resolved": "13%"}, "mean bond length": {"bar": "missed, with an error in a change of 2.7% among films, against a bar of 2% and 22% for predicting no change", "least_change_taken_as_resolved": "4%"}, "mean coordination number": {"bar": "missed, with an error in a change of 13% (15% among films), against a bar of 10% and 69% for predicting no change", "least_change_taken_as_resolved": "17%"}}, "failed": {"Tauc gap, between like materials": "an error in a change of 29%, against a bar of 9% and 24% for predicting no change"}}, "atoms_in_the_cell": {"Ge": 49, "Se": 51}, "density_g_per_cm3": 4.678, "youngs_modulus_gpa": 29.312, "mean_coordination": 2.96, "mean_bond_length_angstrom": 2.485, "formation_energy_ev_per_atom": -0.121, "bulk_modulus_gpa": 21.232, "shear_modulus_gpa": 11.541, "failures": [], "structure_from_the_learned_potential": {"cubic_cell_side_angstrom": 13.899, "positions_angstrom": {"Ge": [[13.43, 11.364, 2.262], [3.733, 11.927, 2.089], [5.446, 4.782, 2.833], [5.469, 12.386, 3.797], [12.048, 6.918, 12.986], [8.179, 2.839, 9.771], [1.201, 7.744, 11.846], [5.29, 1.63, 1.279], [8.697, 9.635, 10.961], [6.491, 13.429, 11.324], [12.726, 4.206, 7.966], [12.071, 12.59, 9.008], [8.886, 6.418, 9.473], [8.404, 10.206, 5.451], [7.866, 6.397, 4.731], [2.777, 7.14, 8.852], [9.513, 3.46, 12.445], [2.734, 4.343, 5.036], [12.261, 3.287, 0.684], [13.243, 6.04, 2.916], [0.463, 9.238, 1.177], [7.187, 1.844, 4.47], [10.52, 8.853, 6.258], [1.642, 0.869, 6.625], [5.51, 2.774, 12.628], [4.718, 11.538, 6.02], [9.542, 11.756, 11.912], [3.872, 9.211, 8.225], [12.511, 11.771, 6.054], [1.443, 1.876, 12.228], [3.059, 11.358, 9.464], [9.092, 12.811, 0.353], [1.161, 0.956, 1.34], [4.49, 8.559, 2.629], [1.284, 0.195, 4.013], [0.833, 0.965, 9.083], [6.711, 1.898, 7.045], [11.85, 1.504, 6.099], [11.672, 0.236, 13.558], [3.349, 5.892, 0.395], [3.399, 3.788, 8.732], [8.53, 5.62, 7.151], [6.892, 6.49, 11.047], [7.915, 11.885, 3.642], [4.354, 6.206, 10.697], [10.297, 3.848, 7.072], [6.997, 10.309, 9.246], [2.243, 7.712, 1.953], [11.548, 5.729, 4.654]], "Se": [[1.279, 13.604, 11.051], [10.491, 12.157, 7.27], [12.438, 6.355, 6.733], [3.318, 13.826, 0.629], [4.149, 10.137, 0.671], [1.743, 11.667, 3.538], [2.071, 5.431, 7.35], [13.89, 12.939, 0.317], [3.582, 2.369, 6.658], [0.354, 5.769, 12.776], [7.021, 11.571, 7.091], [6.103, 8.259, 8.506], [12.78, 2.369, 12.424], [8.601, 10.791, 1.66], [5.343, 1.461, 10.512], [4.919, 5.513, 4.984], [3.593, 3.557, 1.984], [0.647, 7.918, 9.572], [5.32, 11.326, 10.726], [6.775, 8.588, 4.874], [10.032, 7.503, 4.118], [12.355, 7.803, 1.483], [8.618, 13.318, 10.309], [1.214, 6.957, 4.001], [0.113, 11.715, 7.915], [1.228, 3.185, 9.966], [0.207, 4.066, 1.948], [7.316, 8.391, 12.451], [10.228, 4.557, 10.277], [8.874, 0.187, 3.91], [10.426, 3.642, 4.592], [12.293, 1.072, 9.043], [3.776, 12.963, 7.674], [6.707, 4.252, 8.093], [3.676, 4.319, 12.121], [5.012, 0.795, 3.977], [10.305, 8.297, 9.862], [13.869, 2.882, 6.052], [0.299, 9.702, 12.747], [5.666, 6.659, 1.282], [7.373, 3.405, 2.541], [3.583, 7.919, 12.272], [6.665, 13.263, 13.661], [12.767, 13.578, 4.436], [11.825, 11.585, 11.124], [10.674, 5.043, 0.248], [12.372, 9.801, 4.868], [3.491, 9.527, 5.902], [7.277, 4.602, 12.676], [9.134, 1.749, 7.726], [11.174, 1.54, 1.726]]}}, "structure_relaxed_by_dft": {"cubic_cell_side_angstrom": 13.913, "positions_angstrom": {"Ge": [[13.134, 11.351, 2.195], [3.645, 11.842, 2.064], [5.37, 4.782, 2.721], [5.372, 12.292, 3.795], [11.934, 6.834, 13.054], [8.036, 2.772, 9.796], [1.086, 7.692, 11.886], [5.254, 1.583, 1.426], [8.792, 9.587, 10.947], [6.927, 13.426, 11.337], [12.713, 3.997, 8.082], [12.261, 12.67, 8.985], [8.947, 6.329, 9.511], [8.427, 10.2, 5.45], [7.85, 6.373, 4.811], [2.701, 7.259, 8.881], [9.533, 3.442, 12.28], [2.73, 4.345, 4.958], [12.169, 3.286, 0.746], [13.242, 6.011, 3.012], [0.382, 9.253, 1.278], [7.103, 1.835, 4.442], [10.631, 8.892, 6.203], [1.537, 0.874, 6.705], [5.638, 2.806, 12.664], [4.787, 11.612, 6.135], [9.862, 11.621, 11.903], [3.782, 9.409, 8.446], [12.675, 11.843, 5.982], [1.415, 2.206, 12.835], [3.213, 11.684, 9.62], [9.46, 12.545, 0.41], [1.118, 0.696, 1.099], [4.452, 8.641, 2.676], [1.308, 0.307, 3.801], [1.02, 1.226, 9.298], [6.58, 1.807, 7.031], [11.795, 1.665, 5.907], [11.573, 0.268, 13.417], [2.924, 5.902, 0.274], [3.179, 4.139, 8.498], [8.505, 5.505, 7.212], [6.869, 6.455, 10.978], [7.821, 11.836, 3.633], [4.31, 5.999, 10.593], [10.22, 3.665, 7.172], [7.061, 10.365, 9.315], [2.222, 7.748, 1.93], [11.501, 5.678, 4.726]], "Se": [[1.721, 0.242, 11.384], [10.681, 12.213, 7.243], [12.125, 6.244, 6.926], [3.36, 13.678, 0.54], [4.165, 10.115, 0.618], [1.575, 11.722, 3.398], [2.036, 5.869, 7.054], [13.655, 12.792, 0.136], [3.486, 2.478, 6.636], [0.276, 5.701, 12.822], [7.108, 11.632, 7.171], [6.001, 8.373, 8.659], [12.789, 2.485, 12.495], [8.484, 10.648, 1.68], [5.844, 1.428, 10.393], [4.937, 5.488, 4.915], [3.542, 3.389, 2.061], [0.491, 7.807, 9.611], [5.498, 11.455, 10.878], [6.775, 8.559, 4.984], [10.002, 7.476, 4.127], [12.31, 7.725, 1.545], [8.981, 13.126, 10.231], [1.197, 6.99, 4.009], [0.298, 11.854, 7.841], [1.101, 3.596, 9.731], [0.114, 3.995, 2.04], [7.409, 8.327, 12.412], [10.56, 4.84, 10.505], [8.777, 0.121, 3.966], [10.356, 3.552, 4.597], [12.424, 1.091, 9.332], [3.916, 13.147, 7.742], [6.608, 4.143, 8.08], [3.72, 3.985, 11.802], [4.924, 0.73, 3.961], [10.257, 8.322, 9.611], [13.843, 2.986, 6.032], [0.277, 9.666, 12.821], [5.492, 6.661, 1.247], [7.297, 3.371, 2.441], [3.48, 7.7, 12.286], [7.309, 13.677, 13.636], [12.784, 13.652, 4.33], [12.082, 11.338, 10.937], [10.57, 5.002, 0.339], [12.598, 9.792, 4.89], [3.471, 9.664, 6.093], [7.32, 4.663, 12.681], [8.989, 1.563, 7.812], [11.077, 1.438, 1.639]]}}, "run_times": ["melt and quench on a learned NEP in LAMMPS, and an anneal on PET-MAD-S 1.6, 6 runs (100 atoms): 728 to 749 s each on 4 vCPUs (Intel Xeon).", "r²SCAN+rVV10 relaxation in VASP, 6 runs (100 atoms): 637 to 1,868 s each on 16 vCPUs (AMD EPYC, Intel Xeon).", "r²SCAN response to a field in VASP, 3 runs (100 atoms): 1,366 to 2,094 s each on 16 vCPUs (AMD EPYC, Intel Xeon).", "r²SCAN+rVV10 force constants in VASP, 3 runs (100 atoms): 502 to 652 s each on 16 vCPUs (AMD EPYC).", "r²SCAN+rVV10 elastic constants in VASP, 6 runs (100 atoms): 637 to 1,465 s each on 16 vCPUs (AMD EPYC, Intel Xeon).", "HSE06 levels in VASP, 4 runs (100 atoms): 91 to 178 s each on 16 vCPUs (AMD EPYC, Intel Xeon).", "r²SCAN optical spectrum in VASP, 4 runs (100 atoms): 402 to 771 s each on 16 vCPUs (AMD EPYC, Intel Xeon).", "r²SCAN response to a field in VASP, with no result: 102 s on 16 vCPUs (Intel Xeon)."]}